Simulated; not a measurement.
{"series": "RuO(chd)* → Ru(chd)* + O* (chd is 1,3-cyclohexadiene, C6H8) on Ru(10-15)", "what_changes": "the layer that covers the face", "about": "These values are gathered from the members' own records, and the series may have further members that aren't given here. A pair of members is compared in the methods that have both. The methods disagree on it if two put it in opposite orders, each by more than any stated margin, and it's otherwise too close to tell if one is within that margin. Signs are counted likewise. A percentage is null where the mean size is within the margin. Agreement between methods doesn't show that they're right.", "quantities": [{"quantity": "the top above the reactants, in eV", "methods_and_checks": ["Plane-wave PAW DFT. rev-vdW-DF2 made the structures and vibrations, from starts that learned potentials proposed, and r²SCAN+rVV10, optB88-vdW and RPBE are single points on those structures. optB88-vdW is close kin to rev-vdW-DF2, so their agreement shows little. RPBE has no dispersion, so it binds large fragments too weakly, to the slab and to each other. A star marks what is adsorbed. Energies are electronic, with no zero-point energy unless they say so. PET-MAD ran with D3 dispersion. A covered cell keeps its whole layer, and no barrier to getting through that is counted. Against 15 barriers of small molecules on Ru, Rh, Ir and NiAl, derived from measurements (three are those of functionals that match molecular beams, one of them RPBE), the mean absolute error was 0.41 eV (46% of the mean size) in rev-vdW-DF2, 0.50 (55%) in r²SCAN+rVV10, 0.35 (39%) in optB88-vdW and 0.16 (18%) in RPBE. On average rev-vdW-DF2 put the 7 from the gas 0.56 eV (77%) too low, the 5 splittings on the surface 0.29 eV (31%) too low and the 3 recombinations 0.28 eV (22%) too high. In rev-vdW-DF2, 29 differences between them of over 0.2 eV (0.87 on average) were 58% off, and 86% had the right sign. So rev-vdW-DF2 missed our pass mark (0.2 eV and 25%, with differences under 50% off and 85% right in sign). RPBE met it. Trends between faces are barely tested. No measured case had a halogen, a precursor or a large ligand, or was on Mo or a silicide. That check is of clean faces. Among spectators only two values were checked, water's binding among O on Ru and CO's barrier to burning among O on Rh (with 0.44 of a layer, against the measured 0.5), and the mean absolute error was 0.18 eV (20% of the mean size) in rev-vdW-DF2, 0.33 (37%) in r²SCAN+rVV10, 0.18 (21%) in optB88-vdW and 0.27 (30%) in RPBE. These are too few for a pass."], "members": [{"member": "none", "rev-vdW-DF2": 0.66, "r²SCAN+rVV10": 0.77, "optB88-vdW": 0.56, "RPBE": 0.57}, {"member": "O*, 16 in the cell, or 11.8 a nm²", "note": "Its own record lists doubts. ", "rev-vdW-DF2": 0.1, "r²SCAN+rVV10": 0.08, "optB88-vdW": 0.11, "RPBE": 0.12}], "agreement": {"margin": 0.05, "all methods but RPBE": {"on_each_member's_sign": {"agree": 2, "disagree": 0}, "on_each_pair's_order": {"agree": 1, "disagree": 0}}, "all methods": {"on_each_member's_sign": {"agree": 2, "disagree": 0}, "on_each_pair's_order": {"agree": 1, "disagree": 0}}, "r²SCAN+rVV10 against rev-vdW-DF2": {"on_each_member's_sign": {"agree": 2, "disagree": 0}, "on_each_pair's_order": {"agree": 1, "disagree": 0}, "mean_difference": 0.045, "mean_absolute_difference_as_percent_of_the_mean_size": 17.1, "mean_absolute_difference_in_changes_between_members_as_percent_of_their_mean_size": 23.2}, "optB88-vdW against rev-vdW-DF2": {"on_each_member's_sign": {"agree": 2, "disagree": 0}, "on_each_pair's_order": {"agree": 1, "disagree": 0}, "mean_difference": -0.045, "mean_absolute_difference_as_percent_of_the_mean_size": 14.5, "mean_absolute_difference_in_changes_between_members_as_percent_of_their_mean_size": 19.6}, "RPBE against rev-vdW-DF2": {"on_each_member's_sign": {"agree": 2, "disagree": 0}, "on_each_pair's_order": {"agree": 1, "disagree": 0}, "mean_difference": -0.035, "mean_absolute_difference_as_percent_of_the_mean_size": 14.5, "mean_absolute_difference_in_changes_between_members_as_percent_of_their_mean_size": 19.6}}}]}